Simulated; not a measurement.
{"formula": "CaZrSiO5", "space_group": "C2/c", "property": "surface energy and band edges", "of": {"face": "(1 0 0)", "termination": "O, with O at 0.41 Å and CaZrSiO at 1.08 Å beneath it as cut"}, "method": {"name": "r²SCAN on a slab, with HSE06 for the band edges that are marked so", "program": "dft", "known_error": "In our tests on ten faces, ionisation energies were on average 0.4 eV off in HSE06 and 0.8 in r²SCAN, and up to 1.1 and 1.7 too low (MgO), and seven faces' affinities 0.3 and 0.4 eV off on average, and up to 0.9 and 1.2; the surface energy is untested."}, "notes": ["The band edges are the crystal's own, and leave out the face's states in the gap.", "The cut breaks 6.1 Ca–O (2.48 Å) and 6.1 Zr–O (2.12 Å) bonds per nm², for the two new faces together.", "The slab is bare and stoichiometric. A learned potential (PET-OMat) chose its cut and starting positions, from which r²SCAN relaxed it, with its middle held. A reconstruction may have been missed.", "The remaining notes are on the crystal's structure and ground state.", "The gap in r²SCAN is typically 20 to 30% too narrow, by our tests."], "structure": {"cell": {"a": 6.745, "b": 8.947, "c": 7.383, "beta": 113.17}, "sites": [["Ca", "4e", 0, 0.3353, 0.25], ["Zr", "4a", 0, 0, 0], ["Si", "4e", 0, 0.6792, 0.25], ["O", "4e", 0, 0.0881, 0.25], ["O", "8f", 0.1081, 0.2147, 0.6318], ["O", "8f", 0.1734, 0.4343, 0.9072]], "relaxed_in": "r²SCAN", "starting_structure": "a calculated one from the Alexandria database", "slab": {"atoms": 96, "thickness_A": 18.6, "surface_cell": {"a": 7.38, "b": 8.95, "gamma": 90.0}}}, "values": {"surface_energy_J_per_m2": 0.88, "ionisation_energy_eV": 7.33, "electron_affinity_eV": 2.23, "ionisation_energy_hse06_eV": 8.13, "electron_affinity_hse06_eV": 1.86, "gap_at_face_eV": 4.47, "filled_surface_states_above_valence_top_eV": 0.62, "tensile_surface_stress_averaged_over_directions_N_per_m": 2.1, "outer_atoms_move_out_from_slab_middle_A": {"O": -0.1}}, "ground_state": {"method": "r²SCAN", "program": "dft", "energy_above_hull_meV_per_atom": 21, "magnetic_order": "none"}, "run_times": {"this_property": ["The learned potential PET-OMat, first guess at the structure, which DFT may not use (16 atoms): 6 s on 4 vCPUs (AMD EPYC).", "The learned potential PET-OMat, screening and relaxations of candidate slabs, 3 runs (at most 128 atoms): from 2.8 min (1 face) to 17 min (15 faces) on 16 vCPUs (AMD EPYC), summing to 24 min.", "r²SCAN relaxation in a fixed cell, 8 runs (cell with vacuum): from 23 s (48 atoms, 9 k-points, 7 steps) to 96 s (80 atoms, 9 k-points, 10 steps) on 16 vCPUs (Intel Xeon), summing to 6.5 min.", "r²SCAN single point, 11 runs (cell with vacuum): from 14 s (48 atoms, 6 k-points) to 73 s (80 atoms, 12 k-points) on 16 vCPUs (Intel Xeon), summing to 6.8 min.", "r²SCAN single point, 3 runs (16 atoms): from 13 s to 25 s (both of those: 60 k-points) on 4 vCPUs (Intel Xeon), summing to 53 s.", "r²SCAN single point with band energies, 4 runs (cell with vacuum): from 71 s (64 atoms, 12 k-points, bands at 29 k-points) to 2.8 min (80 atoms, 12 k-points, bands at 29 k-points) on 16 vCPUs (Intel Xeon), summing to 6.9 min.", "r²SCAN single point with band energies, 2 runs (16 atoms, bands at 1 k-point): 7 s (30 k-points) and 7 s (45 k-points) on 4 vCPUs (Intel Xeon).", "HSE06 single point with band energies (16 atoms, 30 k-points, bands at 2 k-points): 20 s on 16 vCPUs (Intel Xeon).", "HSE06 single point, 2 runs (cell with vacuum): 58 s (48 atoms, 6 k-points) and 95 s (64 atoms, 4 k-points) on 16 vCPUs (Intel Xeon).", "Together these used 13 vCPU-hours.", "These runs were for 4 cuts of its faces together."]}}